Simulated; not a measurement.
{"formula": "LaVO4", "space_group": "P2_1/c", "property": "relaxed structure and ground state", "method": {"name": "r²SCAN+rVV10", "program": "dft", "in_general": "The crystal is relaxed with density functional theory in a plane-wave PAW code, using r²SCAN+rVV10, with spin. That is r²SCAN, a meta-GGA functional, with the nonlocal rVV10 term for dispersion forces. DFT starts from a learned potential's guess (PET-MAD or PET-OMat) where that lies near the starting structure, and from the starting structure too where the guess goes far. A few collinear magnetic orders are tried wherever a moment survives, and the relaxation keeps the starting symmetry unless such an order lowers it. All this is at 0 K, for perfectly ordered crystals, without zero-point energy, spin–orbit coupling or a Hubbard U."}, "structure": {"cell": {"a": 6.701, "b": 7.259, "c": 8.369, "beta": 125.87}, "sites": [["La", "4e", 0.1725, 0.1573, 0.277], ["V", "4e", 0.3152, 0.6659, 0.1991], ["O", "4e", 0.111, 0.6552, 0.614], ["O", "4e", 0.1842, 0.0013, 0.756], ["O", "4e", 0.341, 0.6073, 0.0162], ["O", "4e", 0.3881, 0.2219, 0.118]], "relaxed_in": "r²SCAN+rVV10", "starting_structure": "a measured one from the Crystallography Open Database", "before_relaxation": {"space_group": "P2_1/c", "cell": {"a": 6.725, "b": 7.283, "c": 8.399, "beta": 125.8}, "sites": [["La", "4e", 0.1726, 0.1572, 0.2762], ["V", "4e", 0.3143, 0.6648, 0.1992], ["O", "4e", 0.1102, 0.6564, 0.6143], ["O", "4e", 0.1829, 0.0021, 0.7554], ["O", "4e", 0.3413, 0.605, 0.0171], ["O", "4e", 0.3902, 0.2205, 0.1179]]}}, "values": {"volume_Å3_per_atom": 13.75, "density_g_per_cm3": 5.11, "formation_energy_eV_per_atom": -3.318, "cohesive_energy_eV_per_atom": 6.74, "band_gap_eV": 3.94, "least_direct_gap_eV": 4.03, "magnetic_order": "none"}, "measured": ["Measured at an unlisted temperature: a = 6.725 Å, b = 7.283 Å, c = 8.399 Å and β = 125.80° (Journal of Applied Crystallography, 2010; COD 2300278). The relaxed volume is 1.1% smaller. In the measured cell, the relaxed fractional coordinates put every atom within 0.02 Å of its measured place."], "notes_on_the_results": {"notes": ["Relaxed LaVO₄: space group P2_1/c, 24 atoms in the primitive cell, 13.75 Å³ per atom, 5.11 g/cm³", "Neighbours: La has 9 O at 2.48 to 2.89 Å [1 more O at 3.30 Å]. V has 4 O at 1.69 to 1.72 Å [VO₄ tetrahedron, angles 101 to 116°]. O1 has 1 V at 1.71 Å and 3 La (1 at 2.55, 1 at 2.65 and 1 at 2.89 Å). O2 has 1 V at 1.72 Å and 2 La at 2.49 and 2.52 Å. O3 has 1 V at 1.69 Å and 2 La at 2.51 and 2.67 Å. O4 has 1 V at 1.70 Å and 2 La at 2.48 and 2.52 Å. The shortest La–V distance is 3.32 Å.", "Formation energy: −3.318 eV per atom, from double hcp La (space group P6_3/mmc), bcc V (space group Im-3m) and O₂ molecules.", "Magnetism: no moments survive from a start with parallel spins.", "Band gap (r²SCAN+rVV10): 3.94 eV, indirect, from the zone-boundary point k = (0.5, 0, 0) to a point near k = (0.35, 0.33, 0.07). The least direct gap is 4.03 eV, at a point near k = (0.5, 0.09, 0). Here k is in the reciprocal axes of the conventional cell."]}, "run_times": {"this_calculation": ["The learned potential PET-OMat, first guess at the structure, which DFT may not use (24 atoms): 13 s on 4 vCPUs (AMD EPYC).", "r²SCAN+rVV10 single point, 2 runs (24 atoms): 9 s (36 k-points, spin-polarised) and 9 s (126 k-points) on 16 vCPUs (AMD EPYC).", "r²SCAN+rVV10 relaxation (24 atoms, 36 k-points, 6 steps): 22 s on 16 vCPUs (AMD EPYC).", "r²SCAN+rVV10 single point with band energies, 3 runs (24 atoms, 36 k-points): from 10 s (bands at 24 k-points) to 20 s (bands at 46 k-points) on 16 vCPUs (AMD EPYC), summing to 41 s.", "Together these used 22 vCPU-minutes."]}}